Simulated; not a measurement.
{"series": "Capture at the levels of Li_Ga–Zn_Ga in β-Ga₂O₃", "what_changes": "the charge", "about": "These values are gathered from the members' own records, and the series may have further members that aren't given here. A pair of members is compared in the methods that have both. The methods disagree on it if two put it in opposite orders, each by more than any stated margin, and it's otherwise too close to tell if one is within that margin. Signs are counted likewise. A percentage is null where the mean size is within the margin. Agreement between methods doesn't show that they're right.", "quantities": [{"quantity": "the level above the valence band, in eV", "methods_and_checks": ["DFT, in supercells of 120 to 224 sites, with the screened hybrid HSE06, r²SCAN with 1/ε∞ of exact exchange (DD-r²SCAN), the middle-range hybrid HISS and plain r²SCAN. Each has its own band edges and its own curves, along the line between the two charges' minima. A small v is a vacancy. HSE06's levels passed their lab check, missing 55 measured ones, mostly in Si, Ge and GaN, by 0.13 eV on average (10% of the gap), while HISS's and r²SCAN's failed it. HSE06's differences within a host missed by 0.14 eV, nearly their own mean size, its only three in oxides were about 0.4 eV too shallow, and no gate oxide or silicon nitride was checked."], "members": [{"member": "(+1/0)", "note": "It lies on site 1 of Ga's 2 kinds (4 O at a mean 1.84 Å in the crystal) and site 1 of Ga's 2 kinds (4 O at a mean 1.84 Å in the crystal). Its own record has further notes. The search for starts, in HSE06 or r²SCAN, met a state well under its own lowest Li_Ga–Zn_Ga(+1), at this charge or another, in which the host had rearranged further or another defect had formed. That state wasn't taken as a start.", "HSE06": 1.12, "DD-r²SCAN": 1.94, "HISS": 1.78}, {"member": "(0/-1)", "note": "It lies on site 1 of Ga's 2 kinds (4 O at a mean 1.84 Å in the crystal) and site 1 of Ga's 2 kinds (4 O at a mean 1.84 Å in the crystal).", "HSE06": 1.63, "DD-r²SCAN": 2.37, "HISS": 2.17, "r²SCAN": 0.92}]}, {"quantity": "the mean of the two charges' relaxation energies, in eV", "methods_and_checks": ["DFT, in supercells of 120 to 224 sites, with the screened hybrid HSE06, r²SCAN with 1/ε∞ of exact exchange (DD-r²SCAN), the middle-range hybrid HISS and plain r²SCAN. Each has its own band edges and its own curves, along the line between the two charges' minima. A small v is a vacancy. These missed their lab check: 20 in HSE06, mostly in GaN, were too large by 0.17 eV on average (53% of their mean), as an offset and not a factor, though changes within a host were good to 28%."], "members": [{"member": "(+1/0)", "note": "It lies on site 1 of Ga's 2 kinds (4 O at a mean 1.84 Å in the crystal) and site 1 of Ga's 2 kinds (4 O at a mean 1.84 Å in the crystal). Its own record has further notes. r²SCAN's rests on an extended curve.", "HSE06": 1.26, "DD-r²SCAN": 1.41, "HISS": 1.48, "r²SCAN": 0.87}, {"member": "(0/-1)", "note": "It lies on site 1 of Ga's 2 kinds (4 O at a mean 1.84 Å in the crystal) and site 1 of Ga's 2 kinds (4 O at a mean 1.84 Å in the crystal).", "HSE06": 1.33, "DD-r²SCAN": 1.43, "HISS": 1.49}]}, {"quantity": "the classical barrier to capturing an electron, in eV, where the level is in the gap and the curves give one under 2.5", "methods_and_checks": ["DFT, in supercells of 120 to 224 sites, with the screened hybrid HSE06, r²SCAN with 1/ε∞ of exact exchange (DD-r²SCAN), the middle-range hybrid HISS and plain r²SCAN. Each has its own band edges and its own curves, along the line between the two charges' minima. A small v is a vacancy. These missed their lab check: half of 16 in HSE06 were 0.12 to 2.3 eV where the measured activation energy is under 0.09, so a high one doesn't show that the real capture is slow."], "members": [{"member": "(+1/0)", "note": "It lies on site 1 of Ga's 2 kinds (4 O at a mean 1.84 Å in the crystal) and site 1 of Ga's 2 kinds (4 O at a mean 1.84 Å in the crystal). Its own record has further notes. HSE06's, DD-r²SCAN's, HISS's and r²SCAN's rest on an extended curve."}, {"member": "(0/-1)", "note": "It lies on site 1 of Ga's 2 kinds (4 O at a mean 1.84 Å in the crystal) and site 1 of Ga's 2 kinds (4 O at a mean 1.84 Å in the crystal)."}]}, {"quantity": "the classical barrier to capturing a hole, in eV, where the level is in the gap and the curves give one under 2.5", "methods_and_checks": ["DFT, in supercells of 120 to 224 sites, with the screened hybrid HSE06, r²SCAN with 1/ε∞ of exact exchange (DD-r²SCAN), the middle-range hybrid HISS and plain r²SCAN. Each has its own band edges and its own curves, along the line between the two charges' minima. A small v is a vacancy. These missed their lab check: half of 16 in HSE06 were 0.12 to 2.3 eV where the measured activation energy is under 0.09, so a high one doesn't show that the real capture is slow."], "members": [{"member": "(+1/0)", "note": "It lies on site 1 of Ga's 2 kinds (4 O at a mean 1.84 Å in the crystal) and site 1 of Ga's 2 kinds (4 O at a mean 1.84 Å in the crystal). Its own record has further notes. DD-r²SCAN's, HISS's and r²SCAN's rest on an extended curve.", "HSE06": 0.0, "DD-r²SCAN": 0.06, "HISS": 0.02, "r²SCAN": 0.09}, {"member": "(0/-1)", "note": "It lies on site 1 of Ga's 2 kinds (4 O at a mean 1.84 Å in the crystal) and site 1 of Ga's 2 kinds (4 O at a mean 1.84 Å in the crystal). HSE06's, DD-r²SCAN's, HISS's and r²SCAN's rest on an extended curve.", "HSE06": 0.09, "r²SCAN": 0.01}]}]}